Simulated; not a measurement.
{"formula": "Ba4Sb6O19", "space_group": "I23", "property": "effective masses", "method": {"name": "r²SCAN without spin–orbit coupling or phonons, as the bare bands' conductivity masses, averaged over each edge's carriers at 300 K", "program": "The DFT code and BoltzTraP2 26.3.1"}, "notes": ["The distance to the next band is the least at one k-point, among the states within 0.1 eV of the edge.", "A density-of-states mass gives the effective density of states at 300 K, and can lie under the conductivity mass where a band isn't parabolic.", "Spin–orbit coupling on its heavy atoms can change the masses markedly.", "Values are capped at 50 mₑ. A heavier mass is only rough, and the interpolation's noise can make it far too light.", "The remaining notes are on the crystal's structure and ground state.", "The gap in r²SCAN is typically 20 to 30% too narrow, by our tests."], "caution": "Some of these results are doubtful; see the notes after them.", "values": {"electron_mass_mₑ": 0.4, "electron_density_of_states_mass_mₑ": 0.4, "effective_density_of_conduction_states_at_300_K_per_cm3": 6.3e+18, "conduction_bottom_at": "Γ", "distance_to_the_next_conduction_band_eV": 2.26, "hole_mass_mₑ": "over 50", "hole_density_of_states_mass_mₑ": 40, "effective_density_of_valence_states_at_300_K_per_cm3": 6.3e+21, "valence_top_at": "Γ", "distance_to_the_next_valence_band_eV": 0.0}, "structure": {"cell": {"a": 9.558}, "sites": [["Ba", "8c", 0.1518, 0.1518, 0.1518], ["Sb", "12e", 0.1596, 0.5, 0], ["O", "2a", 0, 0, 0], ["O", "12d", 0.363, 0, 0], ["O", "24f", 0.0179, 0.2907, 0.6575]], "relaxed_in": "r²SCAN", "starting_structure": "a calculated one from the Alexandria database"}, "ground_state": {"method": "r²SCAN", "program": "dft", "energy_above_hull_meV_per_atom": 0, "magnetic_order": "none"}, "notes_on_the_results": {"notes": ["Holes, whose edge lies at Γ: 150 mₑ in all directions. Their density-of-states mass, with all bands and valleys, is 40.0 mₑ. Three bands meet at the edge."], "on_the_method": {"known_error": "We have no test on bands as narrow as its holes', whose masses depend strongly on the functional, and whose real carriers often hop as small polarons, while in our tests the electrons' masses of 12 semiconductors were 8% off HSE06's."}}, "run_times": {"this_property": ["r²SCAN single point with band energies, 2 runs (29 atoms, 3×3×3 k-mesh): 17 s (bands at 1 k-point) and 44 s (bands at 11 k-points) on 4 vCPUs (Intel Xeon).", "r²SCAN single point with band energies, 5 runs (29 atoms, 3×3×3 k-mesh): from 20 s (bands at 15 k-points) to 3.7 min (bands at 320 k-points) on 16 vCPUs, summing to 7.8 min.", "BoltzTraP2, band interpolation and Boltzmann transport (29 atoms, 4 bands, 73 irreducible k-points): 5 s on 4 vCPUs (AMD EPYC).", "Together these used 2.2 vCPU-hours."]}}